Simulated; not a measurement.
{"formula": "TiNbC2", "space_group": "P4/mmm", "property": "electric field gradients and quadrupole couplings", "method": {"name": "r²SCAN", "program": "dft", "known_error": "In our tests on 74 crystals, 83 quadrupole couplings of various elements lay typically 10% from the measured ones, and within 25% four times in five, though small ones can be far off."}, "notes": ["The gradients are for atoms at rest. Vzz is the tensor's principal value of largest size. A coupling is the size of eQVzz/h, for the isotope's tabulated quadrupole moment Q (Stone, IAEA, INDC(NDS)-0833, 2021). A site's number counts its element's sites in the structure's order."], "caution": "Some of these results are doubtful; see the notes after them.", "structure": {"cell": {"a": 3.123, "c": 4.401}, "sites": [["Ti", "1a", 0, 0, 0], ["Nb", "1d", 0.5, 0.5, 0.5], ["C", "1b", 0, 0, 0.5], ["C", "1c", 0.5, 0.5, 0]], "relaxed_in": "r²SCAN", "starting_structure": "a calculated one from the Open Quantum Materials Database"}, "values": {"sites": {"Ti": {"Vzz_1e21_V_per_m2": -0.2, "asymmetry": 0.0, "isotope": "49Ti", "quadrupole_coupling_size_MHz": 1.2, "highest_NQR_line_MHz": 0.257}, "Nb": {"Vzz_1e21_V_per_m2": -1.18, "asymmetry": 0.0, "Vzz_axis": "along c (towards a neighbouring C)", "isotope": "93Nb", "quadrupole_coupling_size_MHz": 9.13, "highest_NQR_line_MHz": 1.52}, "C1": {"Vzz_1e21_V_per_m2": 0.31, "asymmetry": 0.0}, "C2": {"Vzz_1e21_V_per_m2": -0.46, "asymmetry": 0.0}}}, "ground_state": {"method": "r²SCAN", "program": "dft", "energy_above_hull_meV_per_atom": 7, "magnetic_order": "none"}, "notes_on_the_results": {"notes": ["By Löwdin's projections, Nb's d orbitals hold 3.90 electrons, and dxy + dx²−y² − (dxz + dyz)/2 − dz² is −0.01, with z along the axis of Vzz. These counts move charge from anions to cations, so they compare only between sites with like neighbours, and to about 0.03 electron. A positive imbalance makes Vzz more positive, but uneven p orbitals, which aren't counted, often outweigh it.", "At Ti, C1 and C2, a coarser mesh of k-points may change the gradient by up to a quarter, or by 0.04 × 10²¹ V/m² where it is small.", "The remaining notes are on the crystal's structure and ground state.", "The crystal lies 7 meV per atom above another structure of this formula, one from our own calculations in space group I4_1/amd."]}, "run_times": {"this_property": ["r²SCAN single point with electric field gradients (4 atoms, 22,500 k-points): 8 s on 16 vCPUs (AMD EPYC).", "r²SCAN single point with electric field gradients (4 atoms, 8,788 k-points): 10 s on 4 vCPUs (AMD EPYC).", "r²SCAN single point (4 atoms, 4,840 k-points): 13 s on 4 vCPUs (AMD EPYC).", "Together these used 3.7 vCPU-minutes."]}}